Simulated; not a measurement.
{"film": "Rh", "face": "Rh(111)", "precursor": "RhCp(CO)2", "co_reactants": ["NH3", "H2"], "abbreviations": {"CpH": "cyclopentadiene, C5H6", "Cp": "cyclopentadienyl, C5H5"}, "about": "A calculated cycle of thermal atomic layer deposition (ALD), in growth on one face of the film itself, so it says nothing of nucleation on another material. Its values are calculated, and use a measurement only where they say so. The precursor and the process may never have been tried, and volatility wasn't calculated. * marks an adsorbed species, (g) a gas and (s) a solid. Formulas show which atoms are joined, and no multiple bonds.", "caveat": "In rev-vdW-DF2's tests of this slab with Cl, CO and an adatom, a finer k-mesh than the energies' moved an energy of adsorption by up to 0.01 eV (0.6%), a wider cell (where the site was the same) by 0.04 eV (2.1%), and more held layers by 0.06 eV (3.0%), where the percentages are of those energies' mean size. The clean slab has no moment in rev-vdW-DF2, but r²SCAN+rVV10 has a magnetic state that is 3 meV an atom lower, which isn't used.", "series": ["Thermal ALD on Rh(111) with NH3 and then H2, in which the metal's precursor changes", "Thermal ALD on Rh(111) from RhCp(CO)2, in which the co-reactant changes", "Thermal ALD from RhCp(CO)2 and NH3 and then H2, in which the film or its face changes"], "conditions": "RhCp(CO)2 at 10 Pa for 2 s, then NH3 at 100 Pa for 10 s, then H2 at 100 Pa for 10 s, each followed by 5 s in vacuum.", "method": {"slab": "The slab was cut from the crystal at rev-vdW-DF2's lattice (a = 3.811 Å), and is 6.6 Å thick, with its lowest 50% of atoms held.", "dft": "Plane-wave PAW DFT in our DFT code. Each adsorbed fragment and each step was calculated alone on a slab about 11 to 14 Å wide. Learned potentials proposed poses and paths, and rev-vdW-DF2 gave the structures and the adsorbates' harmonic vibrations. r²SCAN+rVV10, optB88-vdW and RPBE are single points on those. optB88-vdW is close kin to rev-vdW-DF2, so their agreement shows little. RPBE has no dispersion, and can leave a molecule unbound on those structures, which acts as a false barrier to its landing, so its kinetics means little for bulky precursors.", "network": "The steps were listed by rule: the loss of each ligand, the scissions of small fragments, chosen transfers of H and of ligands, and the ways to volatile products. A step outside that list may be faster. A metal complex or silane that any of our cycles doses is taken only in the pose in which it lands, even where a step makes it on the face. Some have a form that is lower by 0.2 to about 2 eV, so such a step can be far too slow. A larger ligand breaks down only by the one or two routes that a rough search with the learned potential PET-MAD found easiest, and takes H in one order. That choice matters: for one Ru precursor, adding other cycles' carbon fragments cut the growth 7 to 600 times, and the precursor's own deposition thousands of times.", "rates": "Harmonic transition-state theory, on the adsorbates' own modes less a saddle's lowest, with those under 50 cm⁻¹ raised to that, and ideal gases with their full entropy. There's no tunnelling, and equivalent paths count once. Diffusion and a molecule's landing in its adsorbed state are assumed to have no barrier. An atom joins or leaves a solid, with no barrier, as a bare adatom. On a flat face a lone one usually lies well above the solid, so the last ligand may leave more easily at a real step or island. A metal atom can also do so with one of the face's O, as at a kink, and in a further run with one halogen. Either can give etching, which may or may not be real. Where DFT's layers of a compound film's own elements, or of Al or Zn, gather into islands, atoms also pass straight between those and the solids, which can speed etching as well as growth, though a step's values are a lone adatom's. Other atoms first have to leave theirs.", "simulation": "Our own mean-field rate equations, with 15 sites a nm² and nothing fitted to measurements, ran from the clean face for up to 100 cycles. Residues can go on building up for thousands, so even a growth that isn't marked as still changing may later fall, or stop. By-products never return, one with a metal, Si or B but no C or H leaves no faster than its vapour pressure in that functional allows (where it isn't also a reactant, and the calculated solids and 100 Pa of O2 can make it up; RPBE's is often many powers of ten above the others', and can give false etching), and the face keeps its structure. In a cycle, residues stay on top and block the face, and a solid that their chemical potentials favour is only noted. The precursor was also run by itself, on the steps that all its cycles on this face share, and once more with its metal's carbides, nitrides, oxides and phosphides free to grow and one atomic layer of the film within reach. Any carbon of its own can also become graphite, with no barrier, in a third such run, and in no other. In those three its own O, and its N except on a nitride, are crowded as its other fragments are. No other solid has a surface of its own, so the model can miss the growth of an oxide that ends a real window. The cycles ended sooner only where they repeated exactly, or were very slow to integrate. Any others are marked as still changing if their deposit varied by over 5% plus 0.005 atoms a nm² in the last 30, unless they swing. A swing's mean can depend on the time steps. Bare foreign adatoms that are under 1e-20 a site name no solid, unless the face also holds islands of them, or bare carbon chains.", "crowding": "A fragment's binding weakens as in DFT's layers of it, or of one with the same two or more atoms other than H, and steeply beyond the densest, which a small cell can make too sharp for a large ligand. Any other, and NH3, is raised by the layer's spreading pressure times its van der Waals footprint, and if it's volatile by at most its binding. Any attraction in DFT's layers is left out, unless single atoms gather into islands. A gas with a calculated vapour pressure counts as volatile above 1e-4 Pa, a sharp switch that can itself start or stop the growth. Only this cycle's own layers lend their curves, so another cycle on this face may crowd the same fragment differently. A molecule that may lie on top of the layer takes almost no room, so one that evaporates slowly can pile up past a layer. A metal complex's saddle is raised as its reactants are, and any other by the mean of its two sides. There are no hydrogen bonds between unlike species, so NH3 and H2O are hindered too much. In 5678 of our rev-vdW-DF2 calculations of a fragment or a saddle in a layer of another, made after this rule was chosen, the mean rise was 0.52 eV, and 0.80 eV by this rule, whose mean error was 0.50 eV (77% of the rises' mean size). 40% of those layers were of O, CO, Cl or F, and 75% on pure metals. A full layer can jam, since a step's products need their whole size in it, which can give a false lack of growth. Growth can be very sensitive to those sizes: making one residue 7% smaller cut one cycle's a hundredfold, and giving fragments that differ only in H their own sizes, in place of one, moved some onsets by over 200 K, in several functionals alike. The model also assumes that H crowds only H, that bare metal atoms crowd only each other, that a co-reactant's own O, N, halogen, Si, B, Al or Zn species crowd only each other (but for O beside a halide or oxide precursor), and that all the rest crowd each other. In DFT's layers those groups do crowd each other. The assumption stands in for a real layer's defects and for reactions on top of it, so the groups' amounts can add up to more than a real face holds. One further run has a single group. Where a layer was calculated in two cells, and its lone fragment binds more strongly in the wider one than in the narrower, that gain counts as part of the crowding here, also for the fragments that take its curve, and so isn't in the printed steps."}, "checks_against_measurements": ["This model missed our pass mark against published processes (70% of each outcome right, and temperatures within 50 K, better than guessing their median and 75% in order). So did an earlier version, whose cases guided its changes. It ran at its own doses, on flat faces, and is fitted to no case, but wasn't built blind to any. Growth counted, self-limited or not, at any temperature that the paper tried, unless one foreign solid stayed favoured. The figures are rev-vdW-DF2's. Its new cases are too few for a pass. Of 6 processes that grew the metal, it grew it in 3, but all of those are just old cases with one more dose. In 6 that grew an oxide or a nitride, it grew no metal, but nothing else either. For 7 precursors, its temperatures of decomposition were a mean 219 K from the published ones (42% of the absolute temperature; +162 K with its sign), or 120 K (23%; +40 K) if their carbon can become graphite, against 85 K for guessing their median. Many of the published ones are only upper bounds, and one is disputed. On the old cases, which are no test of the changes, it grew the metal in 19 of the 24 that did (RPBE in 4, and rev-vdW-DF2 in 2 if every adsorbate crowds every other), and wrongly in 3 of the 11 that didn't. It was off by 78 K (16%; +58 K) in 18 lowest reported temperatures of growth, against 47 K for guessing, and by 267 K (50%; +255 K) in 8 of decomposition, or 126 K (24%; +37 K) with graphite, against 86 K. Temperatures outside 50 to 650 °C count as those ends, and without graphite 9 of the 15 precursors didn't decompose below 650 °C. Most of the processes that grew the metal burn the ligands of Ru, Rh or Ir, and none confirms the model's growth from a chloride, or of a silicide or an aluminide.", "Against the tabulated enthalpies of 26 whole reactions of 12 precursors (halides, carbonyls and RuO₄), for each molecule of precursor, the mean absolute error was 1.57 eV (47% of the mean size) in rev-vdW-DF2, 1.59 (47%) in r²SCAN+rVV10, 1.94 (57%) in optB88-vdW and 1.76 (52%) in RPBE. Every one was too far uphill in every method, so the methods' spread doesn't show this error. VASP repeated three of them in all but RPBE, and was a further 0.05 to 0.36 eV uphill (2% to 13% of the error). In rev-vdW-DF2, 93 differences between them of over 0.3 eV (5.1 on average) were 15% off, and 95% had the right sign. So rev-vdW-DF2 missed our pass mark (0.5 eV and 15%). For 3 that burn two precursors' ligands, the mean absolute error was 5.53 eV (8.9% of the mean size) in rev-vdW-DF2, 4.46 (7.1%) in r²SCAN+rVV10, 5.67 (9.1%) in optB88-vdW and 4.88 (7.8%) in RPBE. So rev-vdW-DF2 missed our pass mark (the same).", "Against 15 barriers of small molecules on Ru, Rh, Ir and NiAl, derived from measurements (three are those of functionals that match molecular beams, one of them RPBE), the mean absolute error was 0.41 eV (46% of the mean size) in rev-vdW-DF2, 0.50 (55%) in r²SCAN+rVV10, 0.35 (39%) in optB88-vdW and 0.16 (18%) in RPBE. On average rev-vdW-DF2 put the 7 from the gas 0.56 eV (77%) too low, the 5 splittings on the surface 0.29 eV (31%) too low and the 3 recombinations 0.28 eV (22%) too high. In rev-vdW-DF2, 29 differences between them of over 0.2 eV (0.87 on average) were 58% off, and 86% had the right sign. So rev-vdW-DF2 missed our pass mark (0.2 eV and 25%, with differences under 50% off and 85% right in sign). RPBE met it. Trends between faces are barely tested. No measured case had a halogen, a precursor or a large ligand, or was on Mo or a silicide.", "Against 9 binding energies of H, O and small molecules on Ru, Rh and Ir, derived from measurements, the mean absolute error was 0.33 eV (29% of the mean size) in rev-vdW-DF2, 0.49 (43%) in r²SCAN+rVV10, 0.33 (29%) in optB88-vdW and 0.29 (25%) in RPBE. In rev-vdW-DF2, all of them were too strong. RPBE's error is mostly that of NH₃ and two alkanes, which it binds too weakly or not at all. In rev-vdW-DF2, 7 differences between them of over 0.2 eV (0.61 on average) were 25% off, and 100% had the right sign. So rev-vdW-DF2 missed our pass mark (0.2 eV and 25%, with differences under 50% off and 85% right in sign). Trends between faces are barely tested. No measured case had a halogen, a precursor or a large ligand, or was on Mo or a compound."], "this_network": {"fragments": 78, "steps": {"with a saddle": 116, "with an estimated top": 2}, "layers": 18}, "how_steps_are_given": "Each functional's list is the reaction energy and the barrier (electronic, in eV), and log10 of the rate constant per second at 200, 300 and 400 °C. All are for the bare face, and count from reactants that lie apart, so crowding changes them. A rate is the constant times each reactant's coverage, and a landing's is for one site at its dose's pressure. The bonds and the prefactor are rev-vdW-DF2's, and the prefactor goes with the electronic barrier at 300 °C. The lists of fastest steps rank only scissions, chosen transfers and desorption, and not additions or most other reverse steps, which may be faster.", "cycle": {"simulation": "rev-vdW-DF2's at 350 °C", "outcome": "self-limited growth", "its last cycle's balance for each Rh atom, to two figures, without traces but with side reactions, which an endless supply of gas can make huge": "RhCp(CO)2(g) + 4.2 H2(g) + 0.26 NH3(g) → Rh(s) + 0.41 CpH(g) + 0.05 C2H4(g) + 2 CO(g) + 0.12 N2(g) + 2.9 CH4(g)", "route": "One closed route along that cycle's net flows, for one unit of Rh. Others run beside it, so its net reaction needn't be the balance. On balance this route takes up no NH3.", "net": {"reaction": "RhCp(CO)2(g) + 17/6 H2(g) → Rh(s) + 2/3 CpH(g) + 2 CO(g) + 5/3 CH4(g)", "electronic energy, and free energy at 200, 300 and 400 °C with each gas at 1 bar, in eV": {"rev-vdW-DF2": [-0.65, -0.87, -0.98, -1.07], "r²SCAN+rVV10": [-0.79, -1.0, -1.11, -1.21], "optB88-vdW": [-0.73, -0.94, -1.05, -1.15], "RPBE": [-0.82, -1.03, -1.14, -1.24]}, "agreement": "The functionals agree on the sign at 300 °C, where they differ by up to 0.16 eV, or 15% of its mean size.", "by_other_methods": {"about": "Enthalpy at 298 K, partly from measurement. The gases and the solid's free atoms are in each method, in Gaussians, with rev-vdW-DF2's vibrations. The atoms condense by their elements' measured enthalpies of sublimation (CRC Handbook, 2000), and a compound forms from its elements in rev-vdW-DF2. It has no spin–orbit coupling, whose lowering of a heavy atom would put deposition further downhill. No rate or simulation uses it. Against the tabulated enthalpies of 12 reductions of gaseous halides and oxides by H₂, the mean absolute error was 0.46 eV (20% of the mean size) in ωB97M-V, 0.55 (23%) in ωB97M(2) and 0.35 (15%) in CCSD(T). So ωB97M-V missed our pass mark (0.5 eV and 15%). On the 26 reactions by which the slabs' methods were checked, the mean absolute error was 0.72 eV (21% of the mean size) in ωB97M-V, 0.85 (25%) in ωB97M(2) and 0.32 (9.4%) in CCSD(T). On the 3 that burn ligands, the mean absolute error was 1.68 eV (2.7% of the mean size) in ωB97M-V, 1.68 (2.7%) in ωB97M(2) and 0.32 (2.1%) in CCSD(T) (on the 1 that gave a value). No scored case had Rh or Ir.", "enthalpy_at_25_°C_eV": {"CCSD(T)": -1.05, "ωB97M-V": -1.58, "ωB97M(2)": -0.81}}}, "doses": [{"dose": "RhCp(CO)2", "sum": "RhCp(CO)2(g) → Rh(s) + 2/3 CpH(g) + 1/3 CCHCHCHC* + 2 CO(g)", "steps": [{"step": "RhCp(CO)2(g) → RhCp(CO)2*", "rev-vdW-DF2": [-3.17, 0.0, 3.7, 3.7, 3.7], "r²SCAN+rVV10": [-3.64, 0.0, 3.7, 3.7, 3.7], "optB88-vdW": [-3.18, 0.0, 3.7, 3.7, 3.7], "RPBE": [-1.42, 0.0, 3.7, 3.7, 3.7]}, {"step": "RhCp(CO)2* → RhCp(CO)* + CO*", "rev-vdW-DF2": [-0.6, 0.05, 12.2, 12.3, 12.4], "r²SCAN+rVV10": [-0.75, 0.04, 12.3, 12.4, 12.5], "optB88-vdW": [-0.46, 0.05, 12.2, 12.3, 12.4], "RPBE": [-0.03, 0.03, 12.4, 12.5, 12.5], "bonds_at_the_saddle": "Rh–C 2.53 Å", "log10_prefactor": 12.8}, {"step": "RhCp(CO)* → Rh(Cp)* + CO*", "rev-vdW-DF2": [0.0, 0.23, 10.4, 11.0, 11.4], "r²SCAN+rVV10": [0.11, 0.31, 9.5, 10.3, 10.8], "optB88-vdW": [-0.04, 0.14, 11.4, 11.8, 12.1], "RPBE": [-0.66, 0.0, 13.0, 13.1, 13.1], "bonds_at_the_saddle": "Rh–C 2.68 Å", "log10_prefactor": 13.0}, {"step": "Rh(Cp)* → Rh* + (Cp)*", "note": "Its top is the highest of several saddles.", "rev-vdW-DF2": [0.07, 0.71, 4.7, 5.9, 6.7], "r²SCAN+rVV10": [0.01, 0.66, 5.2, 6.3, 7.1], "optB88-vdW": [0.13, 0.76, 4.1, 5.4, 6.3], "RPBE": [0.69, 1.3, -1.6, 0.7, 2.3], "bonds_at_the_saddle": "Rh–C 2.08 Å", "log10_prefactor": 12.1}, {"step": "(Cp)* → CHCHCHCHCH*", "times": "1/3", "rev-vdW-DF2": [0.36, 1.14, 1.6, 3.6, 5.0], "r²SCAN+rVV10": [0.31, 1.17, 1.3, 3.3, 4.8], "optB88-vdW": [0.44, 1.2, 0.9, 3.0, 4.5], "RPBE": [0.47, 1.23, 0.6, 2.8, 4.3], "bonds_at_the_saddle": "C–C 1.99 Å", "log10_prefactor": 13.6}, {"step": "CHCHCHCHCH* → CHCHCHCHC* + H*", "times": "1/3", "rev-vdW-DF2": [-0.25, 0.33, 10.6, 11.1, 11.4], "r²SCAN+rVV10": [-0.31, 0.31, 10.8, 11.2, 11.5], "optB88-vdW": [-0.2, 0.38, 10.0, 10.6, 11.0], "RPBE": [-0.22, 0.37, 10.2, 10.7, 11.1], "bonds_at_the_saddle": "C–H 1.57 Å", "log10_prefactor": 13.9}, {"step": "CHCHCHCHC* → CCHCHCHC* + H*", "times": "1/3", "rev-vdW-DF2": [-0.23, 0.39, 10.6, 11.1, 11.6], "r²SCAN+rVV10": [-0.3, 0.35, 11.0, 11.5, 11.9], "optB88-vdW": [-0.21, 0.42, 10.2, 10.8, 11.3], "RPBE": [-0.27, 0.37, 10.8, 11.3, 11.7], "bonds_at_the_saddle": "C–H 1.50 Å", "log10_prefactor": 14.5}, {"step": "(Cp)* + H* → CpH*", "times": "2/3", "rev-vdW-DF2": [0.63, 0.9, 3.4, 5.1, 6.3], "r²SCAN+rVV10": [0.73, 0.96, 2.8, 4.7, 5.9], "optB88-vdW": [0.55, 0.93, 3.2, 4.9, 6.2], "RPBE": [0.53, 0.89, 3.6, 5.3, 6.4], "bonds_at_the_saddle": "C–H 1.48 Å", "log10_prefactor": 13.1}, {"step": "CpH* → CpH(g)", "times": "2/3", "rev-vdW-DF2": [2.29, 2.29, -6.0, -1.8, 1.1], "r²SCAN+rVV10": [2.66, 2.66, -9.9, -5.1, -1.7], "optB88-vdW": [2.19, 2.19, -4.9, -1.0, 1.8], "RPBE": [0.8, 0.8, 9.9, 11.3, 12.2], "log10_prefactor": 18.3}, {"step": "CO* → CO(g)", "times": "2", "rev-vdW-DF2": [2.1, 2.1, -5.7, -1.9, 0.7], "r²SCAN+rVV10": [2.3, 2.3, -7.8, -3.7, -0.8], "optB88-vdW": [2.0, 2.0, -4.6, -1.0, 1.5], "RPBE": [1.58, 1.58, -0.2, 2.7, 4.6], "log10_prefactor": 16.6}, {"step": "Rh* → Rh(s)", "reaction_energy_eV": {"rev-vdW-DF2": -1.55, "r²SCAN+rVV10": -1.62, "optB88-vdW": -1.47, "RPBE": -1.36}}]}, {"dose": "H2", "sum": "1/3 CCHCHCHC* + 17/6 H2(g) → 5/3 CH4(g)", "steps": [{"step": "H2(g) → H2*", "times": "17/6", "rev-vdW-DF2": [-0.47, 0.0, 5.8, 5.7, 5.7], "r²SCAN+rVV10": [-0.65, 0.0, 5.8, 5.7, 5.7], "optB88-vdW": [-0.39, 0.0, 5.8, 5.7, 5.7], "RPBE": [-0.22, 0.0, 5.8, 5.7, 5.7]}, {"step": "H2* → 2 H*", "times": "17/6", "rev-vdW-DF2": [-0.57, 0.02, 13.0, 13.1, 13.1], "r²SCAN+rVV10": [-0.62, 0.01, 13.0, 13.1, 13.1], "optB88-vdW": [-0.53, 0.04, 13.0, 13.1, 13.1], "RPBE": [-0.53, 0.03, 13.0, 13.1, 13.1], "bonds_at_the_saddle": "H–H 1.17 Å", "log10_prefactor": 13.3}, {"step": "CCHCHCHC* + H* → CHCHCHCHC*", "times": "1/3", "rev-vdW-DF2": [0.23, 0.62, 6.4, 7.6, 8.4], "r²SCAN+rVV10": [0.3, 0.65, 6.1, 7.3, 8.2], "optB88-vdW": [0.21, 0.63, 6.3, 7.5, 8.3], "RPBE": [0.27, 0.64, 6.2, 7.4, 8.3], "bonds_at_the_saddle": "C–H 1.50 Å", "log10_prefactor": 13.0}, {"step": "CHCHCHCHC* → CHCHCHC* + CH*", "times": "1/3", "rev-vdW-DF2": [0.06, 1.15, 1.6, 3.7, 5.1], "r²SCAN+rVV10": [-0.03, 1.19, 1.2, 3.3, 4.8], "optB88-vdW": [0.15, 1.14, 1.7, 3.7, 5.2], "RPBE": [0.12, 1.09, 2.3, 4.2, 5.6], "bonds_at_the_saddle": "C–C 1.96 Å", "log10_prefactor": 13.8}, {"step": "CHCHCHC* → CHCHC* + CH*", "times": "1/3", "rev-vdW-DF2": [0.0, 0.92, 3.6, 5.3, 6.4], "r²SCAN+rVV10": [-0.09, 0.96, 3.2, 4.9, 6.1], "optB88-vdW": [0.0, 0.94, 3.4, 5.1, 6.3], "RPBE": [-0.01, 0.94, 3.5, 5.1, 6.3], "bonds_at_the_saddle": "C–C 1.94 Å", "log10_prefactor": 13.4}, {"step": "CHCHC* → CHC* + CH*", "times": "1/3", "rev-vdW-DF2": [-0.07, 1.14, 2.0, 4.1, 5.5], "r²SCAN+rVV10": [-0.16, 1.19, 1.5, 3.6, 5.1], "optB88-vdW": [0.0, 1.17, 1.7, 3.8, 5.2], "RPBE": [-0.01, 1.18, 1.6, 3.7, 5.2], "bonds_at_the_saddle": "C–C 2.00 Å", "log10_prefactor": 14.1}, {"step": "CHC* + H* → C2H2*", "times": "1/3", "rev-vdW-DF2": [-0.27, 0.7, 6.0, 7.3, 8.3], "r²SCAN+rVV10": [-0.17, 0.75, 5.4, 6.8, 7.8], "optB88-vdW": [-0.4, 0.7, 6.0, 7.3, 8.3], "RPBE": [-0.39, 0.7, 6.0, 7.3, 8.2], "bonds_at_the_saddle": "C–H 1.61 Å", "log10_prefactor": 13.5}, {"step": "C2H2* → 2 CH*", "times": "1/3", "rev-vdW-DF2": [-0.46, 0.68, 6.0, 7.1, 8.0], "r²SCAN+rVV10": [-0.57, 0.65, 6.3, 7.4, 8.2], "optB88-vdW": [-0.4, 0.73, 5.4, 6.7, 7.6], "RPBE": [-0.4, 0.72, 5.5, 6.8, 7.7], "bonds_at_the_saddle": "C–C 2.31 Å", "log10_prefactor": 13.1}, {"step": "CH* + H* → CH2*", "times": "5/3", "rev-vdW-DF2": [0.59, 0.64, 6.3, 7.5, 8.4], "r²SCAN+rVV10": [0.65, 0.69, 5.7, 7.1, 8.0], "optB88-vdW": [0.56, 0.64, 6.3, 7.6, 8.4], "RPBE": [0.55, 0.62, 6.6, 7.8, 8.6], "bonds_at_the_saddle": "C–H 1.44 Å", "log10_prefactor": 13.2}, {"step": "CH2* + H* → CH3*", "times": "5/3", "rev-vdW-DF2": [0.18, 0.59, 6.7, 7.9, 8.7], "r²SCAN+rVV10": [0.23, 0.64, 6.1, 7.4, 8.3], "optB88-vdW": [0.12, 0.58, 6.8, 7.9, 8.8], "RPBE": [0.14, 0.58, 6.8, 7.9, 8.8], "bonds_at_the_saddle": "C–H 1.58 Å", "log10_prefactor": 13.1}, {"step": "CH3* + H* → CH4*", "times": "5/3", "rev-vdW-DF2": [0.05, 0.67, 6.7, 8.0, 9.0], "r²SCAN+rVV10": [0.22, 0.79, 5.3, 6.9, 8.1], "optB88-vdW": [-0.15, 0.57, 7.7, 8.9, 9.8], "RPBE": [-0.47, 0.44, 9.0, 10.0, 10.7], "bonds_at_the_saddle": "C–H 1.55 Å", "log10_prefactor": 13.9}, {"step": "CH4* → CH4(g)", "times": "5/3", "rev-vdW-DF2": [0.14, 0.14, 11.2, 11.3, 11.3], "r²SCAN+rVV10": [0.21, 0.21, 10.6, 10.8, 10.9], "optB88-vdW": [0.19, 0.19, 10.8, 10.9, 11.0], "RPBE": [-0.11, 0.0, 13.0, 13.1, 13.1], "log10_prefactor": 12.6}]}]}, "competing_reactions": {"fastest_steps_of_each_reactant_and_ligand": {"RhCp(CO)2*": [{"step": "RhCp(CO)2* → RhCp(CO)* + CO*", "values": "as above"}, {"step": "RhCp(CO)2* → Rh(cyclo[CCHCHCHCH])(CO)2* + H*", "rev-vdW-DF2": [-0.88, 0.53, 8.7, 9.4, 9.8], "r²SCAN+rVV10": [-1.12, 0.44, 9.7, 10.2, 10.5], "optB88-vdW": [-0.66, 0.75, 6.4, 7.4, 8.2], "RPBE": [-0.12, 1.17, 2.0, 3.8, 5.1], "bonds_at_the_saddle": "C–H 1.58 Å", "log10_prefactor": 14.0}, {"step": "RhCp(CO)2* → Rh(CO)2* + (Cp)*", "note": "Its top is the highest of several saddles.", "rev-vdW-DF2": [-0.84, 0.44, 8.4, 9.1, 9.6], "r²SCAN+rVV10": [-1.05, 0.42, 8.6, 9.3, 9.8], "optB88-vdW": [-0.68, 0.44, 8.4, 9.2, 9.7], "RPBE": [-0.24, 0.63, 6.4, 7.5, 8.2], "bonds_at_the_saddle": "Rh–C 2.20 Å", "log10_prefactor": 13.0}, {"step": "RhCp(CO)2* → RhCp(CO)2(g)", "rev-vdW-DF2": [3.17, 3.17, -15.2, -9.4, -5.4], "r²SCAN+rVV10": [3.64, 3.64, -20.1, -13.5, -8.9], "optB88-vdW": [3.18, 3.18, -15.2, -9.4, -5.4], "RPBE": [1.42, 1.42, 3.6, 6.1, 7.8], "log10_prefactor": 18.5}], "NH3*": [{"step": "NH3* → NH3(g)", "rev-vdW-DF2": [1.14, 1.14, 4.3, 6.2, 7.5], "r²SCAN+rVV10": [1.26, 1.26, 3.0, 5.1, 6.5], "optB88-vdW": [1.13, 1.13, 4.4, 6.2, 7.5], "RPBE": [0.59, 0.59, 10.1, 11.0, 11.6], "log10_prefactor": 16.2}, {"step": "NH3* + O* → NH2* + OH*", "rev-vdW-DF2": [0.42, 1.04, 2.2, 4.0, 5.2], "r²SCAN+rVV10": [0.34, 1.04, 2.1, 3.9, 5.2], "optB88-vdW": [0.44, 1.03, 2.2, 4.0, 5.3], "RPBE": [0.59, 1.06, 1.9, 3.7, 5.0], "bonds_at_the_saddle": "N–H 2.11 Å, H–O 0.99 Å", "log10_prefactor": 13.1}, {"step": "NH3* + NH* → 2 NH2*", "rev-vdW-DF2": [0.42, 1.15, 1.4, 3.3, 4.6], "r²SCAN+rVV10": [0.39, 1.19, 1.0, 2.9, 4.3], "optB88-vdW": [0.41, 1.15, 1.4, 3.3, 4.6], "RPBE": [0.48, 1.18, 1.1, 3.1, 4.4], "bonds_at_the_saddle": "N–H 1.21 Å, H–N 1.38 Å", "log10_prefactor": 13.4}, {"step": "NH3* → NH2* + H*", "rev-vdW-DF2": [0.13, 1.37, -0.7, 1.6, 3.2], "r²SCAN+rVV10": [0.05, 1.38, -0.8, 1.5, 3.1], "optB88-vdW": [0.19, 1.42, -1.3, 1.1, 2.7], "RPBE": [0.29, 1.52, -2.3, 0.2, 2.0], "bonds_at_the_saddle": "N–H 1.43 Å", "log10_prefactor": 13.6}], "H2*": [{"step": "H2* → 2 H*", "values": "as above"}, {"step": "H2* → H2(g)", "rev-vdW-DF2": [0.47, 0.47, 9.4, 10.2, 10.7], "r²SCAN+rVV10": [0.65, 0.65, 7.4, 8.6, 9.3], "optB88-vdW": [0.39, 0.39, 10.3, 10.9, 11.3], "RPBE": [0.22, 0.22, 12.0, 12.3, 12.6], "log10_prefactor": 14.3}], "(Cp)*": [{"step": "(Cp)* → cyclo[CCHCHCHCH]* + H*", "rev-vdW-DF2": [0.69, 1.13, 2.8, 4.7, 6.0], "r²SCAN+rVV10": [0.66, 1.16, 2.6, 4.5, 5.9], "optB88-vdW": [0.74, 1.19, 2.3, 4.2, 5.6], "RPBE": [0.74, 1.19, 2.3, 4.2, 5.6], "bonds_at_the_saddle": "C–H 1.71 Å", "log10_prefactor": 14.7}, {"step": "(Cp)* → CHCHCHCHCH*", "values": "as above"}], "CO*": [{"step": "CO* → CO(g)", "values": "as above"}, {"step": "CO* → C* + O*", "rev-vdW-DF2": [0.96, 2.8, -16.9, -11.8, -8.2], "r²SCAN+rVV10": [0.79, 2.83, -17.2, -12.1, -8.4], "optB88-vdW": [1.0, 2.84, -17.4, -12.2, -8.5], "RPBE": [1.24, 3.04, -19.5, -13.9, -10.0], "bonds_at_the_saddle": "C–O 1.86 Å", "log10_prefactor": 12.8}]}, "the_precursor_alone": {"about": "One dose and purge of the precursor on the clean face at 400 °C, in rev-vdW-DF2's simulation.", "gases_given_off_less_taken_up_per_nm2": {"CO(g)": 8.8, "RhCp(CO)2(g)": -4.4, "H2(g)": 3.8, "CpH(g)": 0.42, "C2H2(g)": 0.018}, "left_on_each_nm2": {"CCHCHCHC*": 3.7, "CCHCHC*": 0.29}, "one_of_its_routes": "RhCp(CO)2(g) → Rh(s) + CCHCHCHC* + 2 CO(g) + H2(g)", "steps": [{"step": "RhCp(CO)2(g) → RhCp(CO)2*", "values": "as above"}, {"step": "RhCp(CO)2* → RhCp(CO)* + CO*", "values": "as above"}, {"step": "RhCp(CO)* → Rh(Cp)* + CO*", "values": "as above"}, {"step": "Rh(Cp)* → Rh* + (Cp)*", "values": "as above"}, {"step": "(Cp)* → cyclo[CCHCHCHCH]* + H*", "values": "as above"}, {"step": "cyclo[CCHCHCHCH]* → CHCHCHCHC*", "rev-vdW-DF2": [-0.57, 0.85, 4.3, 5.8, 6.9], "r²SCAN+rVV10": [-0.67, 0.87, 4.1, 5.6, 6.7], "optB88-vdW": [-0.51, 0.9, 3.8, 5.4, 6.5], "RPBE": [-0.5, 0.89, 3.9, 5.4, 6.6], "bonds_at_the_saddle": "C–C 1.98 Å", "log10_prefactor": 13.3}, {"step": "CHCHCHCHC* → CCHCHCHC* + H*", "values": "as above"}, {"step": "CO* → CO(g)", "times": "2", "values": "as above"}, {"step": "2 H* → H2*, with no saddle by assumption", "note": "Many starts of H2* fell apart as they relaxed on the learned potential PET-MAD, so the simulation lets it split and rejoin with no saddle, beside any path that has one. DFT didn't test that.", "reaction_energy_eV": {"rev-vdW-DF2": 0.57, "r²SCAN+rVV10": 0.62, "optB88-vdW": 0.53, "RPBE": 0.53}}, {"step": "H2* → H2(g)", "values": "as above"}, {"step": "Rh* → Rh(s)", "values": "as above"}]}, "by_thermodynamics": {"about": "Each reactant's most favourable overall reaction by itself or with the film, whatever its rate, among the calculated solids and this network's gases, by rev-vdW-DF2's free energy at 300 °C.", "RhCp(CO)2": {"reaction": "RhCp(CO)2(g) → Rh(s) + 19/4 C(s) + CO2(g) + 5/4 CH4(g)", "electronic energy, and free energy at 200, 300 and 400 °C with each gas at 1 bar, in eV": {"rev-vdW-DF2": [-3.49, -3.92, -4.01, -4.08], "r²SCAN+rVV10": [-3.61, -4.04, -4.12, -4.2], "optB88-vdW": [-3.52, -3.95, -4.04, -4.11], "RPBE": [-2.49, -2.91, -3.0, -3.07]}, "agreement": "The functionals agree on the sign at 300 °C, where they differ by up to 1.12 eV, or 30% of its mean size."}, "NH3": {"reaction": "NH3(g) → 3/2 H2(g) + 1/2 N2(g)", "electronic energy, and free energy at 200, 300 and 400 °C with each gas at 1 bar, in eV": {"rev-vdW-DF2": [0.84, -0.01, -0.12, -0.24], "r²SCAN+rVV10": [0.99, 0.14, 0.03, -0.09], "optB88-vdW": [0.77, -0.08, -0.19, -0.31], "RPBE": [0.8, -0.05, -0.16, -0.28]}, "agreement": "The functionals disagree on the sign at 300 °C, where they differ by up to 0.22 eV, or 176% of its mean size."}, "H2": "none"}, "decomposition_in_the_gas": {"method": "Single points in Gaussian bases in our DFT code, on PBE0-D3(BJ) structures, for the single steps that a search with the learned potential OrbMol-v2 found likeliest. Saddles have transition-state theory's rates, and bonds that break without one a ceiling, from rejoining at every collision. The rates are for 10 Pa of the vapour in 100 Pa of N2, and are forward ones alone, so less is lost where the products rejoin. Surfaces, chains and routes of several steps aren't counted, and can be far faster. Against 5 measured rates of silanes' and aluminium alkyls' eliminations at high pressure, the rates were off by a mean factor of 18.1 in ωB97M-V, 19.8 in PBE0-D3(BJ) and 86.0 in r²SCAN-D4. As free-energy barriers, in ωB97M-V, 8 differences between them of over 0.2 eV (0.68 on average) were 29% off, and 100% had the right sign. So ωB97M-V missed our pass mark (tenfold, with differences under 50% off and 85% right in sign). No transition metal's rate was checked, nor the slowing at low pressure. These rates aren't in the simulation.", "RhCp(CO)2": {"fastest_at_400_°C": "RhCp(CO)2 → RhCp(CO) + CO", "log10 of a ceiling on the calculated channels' forward rate per second at 200, 300 and 400 °C": {"ωB97M-V": [-5.1, -1.1, 1.8], "PBE0-D3(BJ)": [-8.3, -3.7, -0.5], "r²SCAN-D4": [-9.8, -5.0, -1.6], "ωB97M(2)": [-7.9, -3.4, -0.2], "CCSD(T)": [-7.0, -2.6, 0.5]}}, "NH3": {"fastest_at_400_°C": "NH3 → NH2 + H", "log10 of a ceiling on the calculated channels' forward rate per second at 200, 300 and 400 °C": {"ωB97M-V": [-38.2, -29.6, -23.6], "PBE0-D3(BJ)": [-36.8, -28.6, -22.7], "r²SCAN-D4": [-36.3, -28.1, -22.3], "ωB97M(2)": [-38.4, -29.8, -23.8], "CCSD(T)": [-37.9, -29.4, -23.5]}}, "H2": {"fastest_at_400_°C": "H2 → 2 H", "log10 of a ceiling on the calculated channels' forward rate per second at 200, 300 and 400 °C": {"ωB97M-V": [-39.8, -31.6, -25.8], "PBE0-D3(BJ)": [-38.0, -30.1, -24.5], "r²SCAN-D4": [-39.4, -31.3, -25.6], "ωB97M(2)": [-39.8, -31.6, -25.8], "CCSD(T)": [-40.2, -31.9, -26.1]}}}}, "simulated_growth": {"about": "Simulated every 25 °C. Growth is the metal's atoms a nm² in the last cycle, and counts from 0.15. It's unlimited, as in chemical vapour deposition, if it's over 30 or if a dose of the precursor by itself still deposits over a quarter as much after 200 to 1,900 s of it, on the shared steps, which lack any traps or routes that this cycle's add. That deposit may then still be changing, by tenfold or more. What one reactant deposits otherwise is named at about that share, and etching is a net loss of the metal. Such rates assume an endless supply of gas. Self-limited growth needn't be saturated, since the cycle may clear the residues that stop a reactant by itself. A window is where growth is self-limited, the metal's share of the deposit is within 9 at.% of the film's, the precursor doesn't go on depositing with its residues, and no foreign solid is named. One is named only if it's favoured at the end of every dose (in unlimited growth, of the precursor's), among the elements and the incomplete set of compounds, nearly all binary, that were calculated. The face also has to hold over one atom a nm² of each of its foreign elements, even if only in whole ligands, so a solid may be favoured within a window too. Of several, the one that gains most for each of its atoms is named, though another may be more stable. Wherever growth passed those tests as self-limited, up to five cycles were also run with the precursor's dose 100 times as long, and likewise with that of any co-reactant with Al or Zn. The precursor's part of a deposit is its metal, and that co-reactant's is all the rest. Unless that part was then under 4.5 atoms a nm², or under 7.5 times the usual growth, whole runs followed with the dose 10 and 100 times as long, and one that swings gives its mean. A rise from one length to the next is steep if each usual dose's length adds over 0.15 atoms a nm², and over a quarter of the usual growth. Growth doesn't count as self-limited where that part passes 45 atoms a nm² (80 for the precursor on a metal, with a co-reactant of Si or B, or with one of Al or Zn where the precursor alone deposits under 0.15) with or after a steep rise, even if it then levels off. Where the hundredfold dose gave under 45, but over 13.5 and over 22.5 times the usual growth, a dose 1,000 times as long was run too, which counts only if its own rise is steep. All those runs start from the clean face, which a longer dose can poison sooner, so a rise can be missed. The amounts are given up to 400 °C, and not for the further runs. All four functionals put every checked deposition from a halide, a carbonyl or RuO4 too far uphill, by about half of its enthalpy's mean size, so a lack of growth, or etching, may be false even where they agree.", "doubt": "The precursor's carbon has no sink in the model's main runs, so any that stays shuts the face, and limits the growth by assumption. A lack of deposition by the precursor alone, or a window's upper end, is therefore no sign that it's stable. In the other limit, if its carbon can also become graphite with no barrier, which may be too easy, the precursor alone first goes on depositing at 400 °C in rev-vdW-DF2. Only bare C atoms and chains become graphite, so any other fragments can jam the face, and delay that by over 100 K. ", "rev-vdW-DF2": {"outcomes": {"50 to 75 °C": "no growth of Rh", "100 °C": "self-limited growth", "125 to 275 °C": "self-limited growth, with solid C favoured", "300 to 650 °C": "self-limited growth"}, "°C": [100, 150, 200, 250, 300, 350, 400], "Rh in a cycle": [0.26, 0.45, 0.67, 2.3, 7.0, 5.7, 4.4], "Rh from the precursor alone, with no sink for its carbon": [0.02, 0, 0, 0, 0, 0, 0], "Rh from the precursor alone, if its residues can form solids, and its carbon graphite, with no barrier": [0.02, 0, 0, 0, 0, 0.008, 0.45], "still_changing_in_the_last_cycle": "150 to 175 °C", "C left in broken ligands by its first dose": [4.9, 9.7, 20, 20, 20, 20, 20], "at_75_°C_where_the_cycles_give_no_growth": {"left_on_each_nm2": {"CO*": 12, "H*": 0.99, "CCHCHCHC*": 0.07}, "most_limiting_step": "CO* → CO(g), in the dose and purge of RhCp(CO)2. Its barrier on the bare face is 2.10 eV. Made ten times faster both ways, it raises the growth a few cycles later from 0.031 to 0.18, the most of 6 tried that pile up no residue. Over the last 20 of 200 more cycles the mean growth is 0.18 with that haste, and 0.03 without."}}, "r²SCAN+rVV10": {"outcomes": {"50 to 125 °C": "no growth of Rh", "150 to 175 °C": "self-limited growth", "200 °C": "no growth of Rh", "225 to 650 °C": "self-limited growth"}, "°C": [100, 150, 200, 250, 300, 350, 400], "Rh in a cycle": [0.021, 0.35, 0.11, 7.7, 10, 8.5, 6.4], "Rh from the precursor alone, with no sink for its carbon": [0, 0.028, 0, 0, 0, 0, 0], "Rh from the precursor alone, if its residues can form solids, and its carbon graphite, with no barrier": [0, 0.028, 0, 0, 0, 0, 0.37], "still_changing_in_the_last_cycle": "150 to 175 °C", "earlier_cycles_that_did_grow_where_the_last_doesn't,_if_ten_or_more": {"125 °C": 31, "200 °C": 50}, "C left in broken ligands by its first dose": [4.1, 7.7, 10, 20, 20, 20, 20], "at_125_°C_where_the_cycles_give_no_growth": {"left_on_each_nm2": {"CO*": 9.4, "H*": 4.1, "CCHCHCHC*": 0.53, "N*": 0.3}, "most_limiting_step": "CO* → CO(g), in the dose and purge of RhCp(CO)2. Its barrier on the bare face is 2.30 eV. Made ten times faster both ways, it raises the growth a few cycles later from 0.14 to 0.47, the most of 9 tried that pile up no residue. Over the last 20 of 200 more cycles the mean growth is 0.42 with that haste, and 0.14 without."}}, "optB88-vdW": {"outcomes": {"50 °C": "no growth of Rh", "75 to 300 °C": "self-limited growth, with solid C favoured", "325 to 650 °C": "self-limited growth"}, "°C": [100, 150, 200, 250, 300, 350, 400], "Rh in a cycle": [0.19, 0.57, 0.34, 1.4, 5.7, 5.6, 4.4], "Rh from the precursor alone, with no sink for its carbon": [0.024, 0, 0, 0, 0, 0, 0], "Rh from the precursor alone, if its residues can form solids, and its carbon graphite, with no barrier": [0.024, 0, 0, 0, 0, 0.0084, 0.31], "still_changing_in_the_last_cycle": "75 to 100 and 175 to 200 °C", "earlier_cycles_that_did_grow_where_the_last_doesn't,_if_ten_or_more": {"50 °C": 10}, "C left in broken ligands by its first dose": [1.4, 14, 20, 20, 20, 20, 20], "at_50_°C_where_the_cycles_give_no_growth": {"left_on_each_nm2": {"CO*": 12, "H*": 0.26, "NH3*": 0.056}, "most_limiting_step": "CO* → CO(g), in the dose and purge of RhCp(CO)2. Its barrier on the bare face is 2.00 eV. Made ten times faster both ways, it raises the growth a few cycles later from 0.0093 to 0.057, the most of 7 tried that pile up no residue. Over the last 20 of 200 more cycles the mean growth is 0.058 with that haste, and 0.0094 without."}}, "RPBE": {"outcomes": {"50 °C": "no growth of Rh", "75 °C": "self-limited growth", "100 to 250 °C": "no growth of Rh, with solid C favoured", "275 to 425 °C": "self-limited growth, with solid C favoured", "450 to 650 °C": "self-limited growth"}, "°C": [100, 150, 200, 250, 300, 350, 400], "Rh in a cycle": [0, 0, 0.019, 0.12, 0.58, 1.4, 2.1], "Rh from the precursor alone, with no sink for its carbon": [0.016, 0.0086, 0, 0, 0, 0, 0], "Rh from the precursor alone, if its residues can form solids, and its carbon graphite, with no barrier": [0.016, 0.0086, 0, 0, 0.029, 0.75, 3.8], "still_changing_in_the_last_cycle": "75 °C", "earlier_cycles_that_did_grow_where_the_last_doesn't,_if_ten_or_more": {"100 °C": 17}, "C left in broken ligands by its first dose": [1.0, 8.2, 11, 13, 13, 13, 13], "at_50_°C_where_the_cycles_give_no_growth": {"left_on_each_nm2": {"CO*": 7.7}, "most_limiting_step": "CO* → CO(g), in the dose and purge of NH3. Its barrier on the bare face is 1.58 eV. Made ten times faster both ways, it raises the growth a few cycles later from 0.059 to 0.28, the most of 5 tried that pile up no residue. Over the last 20 of 200 more cycles the mean growth is 0.28 with that haste, and 0.059 without."}}, "rev-vdW-DF2, if every adsorbate crowds every other": {"50 °C": "no growth of Rh", "75 °C": "no growth of Rh, with solid C favoured", "100 to 200 °C": "self-limited growth, with solid C favoured", "225 to 250 °C": "no growth of Rh, with solid C favoured", "275 to 300 °C": "self-limited growth, with solid C favoured", "325 to 650 °C": "self-limited growth"}}, "one_simulated_cycle": {"about": "Cycle 3 of rev-vdW-DF2's simulation at 350 °C, on each nm². Only the largest amounts are given.", "doses": [{"dose": "RhCp(CO)2", "gases_given_off_less_taken_up": {"CO(g)": 11, "RhCp(CO)2(g)": -5.7, "H2(g)": 3.1, "CpH(g)": 1.7}, "left_after_its_purge": {"CCHCHCHC*": 4.0, "N*": 1.3}}, {"dose": "NH3", "gases_given_off_less_taken_up": {"H2(g)": 8.8, "NH3(g)": -5.9, "N2(g)": 0.7, "HCN(g)": 0.044}, "left_after_its_purge": {"N*": 5.7, "CCHCHCHC*": 3.9, "CCHCHC*": 0.12}}, {"dose": "H2", "gases_given_off_less_taken_up": {"H2(g)": -35, "CH4(g)": 16, "NH3(g)": 4.4, "CpH(g)": 0.62, "C2H4(g)": 0.28, "HCN(g)": 0.0088}, "left_after_its_purge": {"N*": 1.3, "C*": 0.053}}]}, "simulated_window_up_to_400_°C": {"rev-vdW-DF2": "100 and 300 to 400 °C", "r²SCAN+rVV10": "150 to 175 and 225 to 400 °C", "optB88-vdW": "325 to 400 °C", "RPBE": "75 °C", "agreement": "All have one, but no temperature is in all of them.", "rev-vdW-DF2, if every adsorbate crowds every other": "325 to 400 °C", "what the precursor's own deposition leaves of each window if its carbon can also become graphite with no barrier": {"rev-vdW-DF2": "100 and 300 to 400 °C", "r²SCAN+rVV10": "150 to 175 and 225 to 400 °C", "optB88-vdW": "325 to 400 °C", "RPBE": "75 °C"}, "caveat": "Within rev-vdW-DF2's window, a long dose of the precursor by itself favours solid C. It might go on decomposing on that solid, which the model can't show, so a real window may end far lower.", "solids_within_a_cycle": "At 350 °C rev-vdW-DF2 favours solid C after RhCp(CO)2, by 1.09 eV an atom; and C after NH3, by 0.97 eV an atom. The model keeps such atoms on top, for another dose to remove, so a real film may be less pure, or that solid.", "self-limited growth, without the window's other conditions": {"rev-vdW-DF2": "100 to 400 °C", "r²SCAN+rVV10": "150 to 175 and 225 to 400 °C", "optB88-vdW": "75 to 400 °C", "RPBE": "75 and 275 to 400 °C"}}}